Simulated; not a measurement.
{"material": "amorphous SiO₂/largely crystalline HfO₂ with an oxide layer of 50% Ca and 50% Ta", "family": "dipole layers between amorphous silica and largely crystalline hafnia", "design": {"dopant": "Ta", "codopant": "Ca", "share": 50}, "added_cations_1e14_per_cm2": {"Ca": 3.63, "Ta": 3.63}, "method": "Learned potentials made this structure. NEP89 quenched the two films, and PET-MAD relaxed them, and then, with every mass set to 25 u, melted the middle of the stack at 5000 K, held it at 3200 K for 4.5 ps, cooled it to 1400 K in 9 ps and then to 100 K, and relaxed it. r²SCAN at 500 eV (PAW, Γ point, dipole correction) then relaxed it for up to 12 steps, towards 0.12 eV/Å. Atoms tagged 0 stayed where the potentials put them, and those tagged 2 moved as one body. The undoped stacks' and crystalline oxides' values were calculated beforehand in the DFT code, with the same PAW files. A threshold shift is the vacuum step of a blank, which is the same stack with a layer of HfO₂, less this stack's.", "check_against_measurements": "This method missed its check: for six elements, differences between mean shifts were 0.32 V off, where 0.25 was allowed and predicting no change gives 0.44. That supports a large change's direction, and not its size. The other quantities are unchecked. No measured shift was compared for Ca.", "limits": "There is no silicon channel, gate metal or fixed charge, and the layer was put at the interface by hand. The potentials have no explicit long-range electrostatics. PET-MAD's energies favour large dipoles more than r²SCAN's do, so it probably exaggerates differences between layers. The slab's free faces can set its gap. The melt's height is fixed by an assumed volume for each oxide, which the added thickness mostly repeats.", "note": "This is one small glass. Its step scatters from glass to glass by 0.6 to 1.2 V, depending on the layer, so only the mean of many is a prediction. A state's shares are as the DFT code divides it among the atoms, and another division would give other shares.", "zero_of_the_shifts": "The blank only adds HfO₂ to HfO₂, which should shift nothing, yet its vacuum step lies 0.26 ± 0.05 V from that of the stack with no layer, for an unknown cause. So the zero of these shifts is unsure by about that much, and those from the blank were mostly more negative than the measured ones.", "threshold_shift_of_all_cells_V": {"mean": -0.554, "standard_error": 0.076, "cells": 128, "mean_from_the_stack_with_no_layer": -0.289}, "r2SCAN": {"vacuum_step_hafnia_less_silica_eV": -1.555, "slab_gap_eV": 4.076, "highest_filled_state_shares": {"O": 0.94, "Si": 0.04, "Hf": 0.0, "Ca": 0.01, "Ta": 0.0}, "lowest_empty_state_shares": {"O": 0.39, "Si": 0.0, "Hf": 0.6, "Ca": 0.0, "Ta": 0.01}, "threshold_shift_V": -0.125, "largest_force_left_eV_per_angstrom": 0.175, "dopants": {"Ca": {"effective_coordination_number": 4.87, "oxygen_bond_angstrom": 2.343, "share_of_its_oxygens_on_Si": 0.48, "share_of_its_oxygens_on_Hf": 0.48}, "Ta": {"effective_coordination_number": 4.32, "oxygen_bond_angstrom": 1.889, "share_of_its_oxygens_on_Si": 0.35, "share_of_its_oxygens_on_Hf": 0.41}}, "Si_O_Si_bridges": 42, "oxygens_on_one_Si": 12, "O_O_bonds": 0}, "structure_from_the_learned_potentials": {"cell_angstrom": [10.5, 10.5, 29.0], "elements": "O O Si O O Si O Si Si O O O Si O O O O O O O O O O Si O O O O O Si Si O Si Si O O O O Si O O O O Si Si O Si Si Si O O Si Si O Si O O O Si O O O Si O Si O O Si O O O Si O O Hf O O O Hf O Hf O O O O O O Hf O O Hf O O O O O Hf O Hf O Hf O Hf O Hf Hf O Hf Hf Hf O Hf O O Hf O O Hf O Hf O Hf O O O O O O O O Hf Hf O Hf O O O O Hf O Hf O O O O O O Ca Ca O O Ca O Ta O Ta O O Ta O Ca Ta O O O O", "tags": "1011100100000111101111000110011001011110001000101000001011010010000110101212212112111221121111211222112222122221212121221122122111121112222112121111111111111111111111", "positions_angstrom": [[6.592, 7.261, 11.007], [4.267, 9.809, 8.666], [3.237, 2.262, 13.06], [4.337, 3.442, 13.246], [4.93, 9.139, 11.809], [1.011, 0.326, 6.619], [6.202, 9.382, 6.746], [5.21, 10.322, 12.878], [4.406, 6.244, 7.088], [1.91, 1.123, 5.517], [3.037, 5.492, 7.478], [6.726, 3.792, 5.058], [10.164, 8.204, 6.506], [1.179, 6.845, 9.922], [1.797, 4.277, 16.386], [5.097, 5.134, 15.587], [8.925, 1.376, 11.755], [7.624, 4.59, 7.476], [2.108, 9.319, 10.23], [5.42, 9.668, 14.33], [8.572, 9.194, 11.109], [2.291, 2.735, 11.822], [8.337, 10.475, 7.736], [10.288, 6.881, 9.048], [7.386, 8.302, 8.785], [1.93, 3.751, 9.263], [6.57, 0.578, 12.498], [5.408, 3.419, 7.34], [9.9, 5.67, 8.042], [2.279, 7.755, 10.693], [5.057, 7.566, 11.502], [10.489, 1.35, 7.324], [3.357, 1.663, 6.044], [1.892, 2.456, 10.259], [8.288, 2.269, 6.404], [0.429, 1.706, 10.285], [2.928, 1.288, 9.803], [2.939, 9.068, 14.565], [7.893, 8.049, 10.292], [9.252, 4.658, 5.554], [2.946, 2.609, 7.325], [0.332, 9.541, 5.893], [3.806, 7.241, 10.49], [2.288, 4.052, 7.654], [7.985, 3.82, 6.086], [8.599, 2.178, 9.04], [9.411, 2.378, 10.48], [4.647, 9.438, 7.125], [2.816, 10.326, 9.156], [0.233, 6.815, 5.871], [1.908, 10.267, 7.843], [6.268, 4.406, 8.329], [8.918, 1.454, 7.643], [4.84, 5.424, 5.722], [1.849, 8.093, 13.887], [10.433, 8.205, 8.12], [0.407, 5.981, 18.262], [6.451, 4.029, 9.843], [7.622, 9.087, 7.4], [9.039, 6.85, 10.124], [4.16, 0.255, 6.272], [5.475, 5.844, 8.296], [7.996, 1.029, 13.063], [4.175, 7.852, 6.878], [10.364, 5.351, 6.51], [8.543, 8.26, 6.347], [1.026, 4.237, 6.652], [4.288, 9.38, 15.48], [1.974, 6.654, 14.581], [4.233, 2.712, 5.128], [3.964, 0.855, 12.75], [5.255, 3.833, 5.743], [0.227, 4.336, 20.268], [6.675, 0.8, 23.882], [6.591, 2.514, 19.774], [6.678, 4.3, 23.892], [1.424, 0.798, 23.882], [7.983, 0.971, 19.378], [2.719, 9.541, 23.513], [0.452, 9.546, 18.448], [6.751, 5.905, 19.804], [9.445, 2.548, 22.122], [5.643, 9.62, 18.33], [7.745, 2.346, 13.996], [5.504, 0.829, 20.322], [9.116, 7.8, 23.934], [6.723, 6.047, 21.93], [1.526, 6.207, 16.45], [5.557, 4.306, 20.301], [6.72, 9.55, 21.924], [1.83, 6.054, 19.837], [0.269, 0.887, 20.172], [3.004, 7.707, 20.087], [5.769, 7.776, 20.216], [6.724, 2.556, 21.928], [0.542, 0.792, 16.487], [9.517, 4.479, 18.55], [1.472, 6.044, 21.93], [2.722, 2.544, 23.516], [6.676, 7.801, 23.883], [6.879, 9.734, 19.856], [7.965, 4.042, 19.645], [7.971, 9.547, 23.508], [4.192, 9.543, 22.122], [0.058, 0.798, 22.408], [7.972, 2.546, 23.512], [8.455, 8.682, 19.63], [7.972, 6.047, 23.515], [2.72, 6.042, 23.517], [0.057, 7.797, 22.409], [3.865, 7.794, 23.94], [4.212, 0.723, 18.237], [3.87, 4.292, 23.942], [8.081, 7.805, 14.974], [5.306, 7.794, 22.412], [0.407, 7.695, 20.218], [4.194, 6.044, 22.129], [9.742, 0.694, 18.225], [1.423, 7.794, 23.885], [0.06, 4.297, 22.412], [2.736, 4.261, 19.623], [1.843, 9.547, 19.854], [9.116, 0.794, 23.933], [9.443, 9.548, 22.117], [8.347, 6.309, 18.537], [3.864, 0.789, 23.935], [1.474, 2.554, 21.929], [3.102, 9.445, 18.293], [0.092, 2.71, 18.197], [2.84, 0.905, 19.878], [4.408, 7.883, 18.459], [5.311, 4.296, 22.416], [2.898, 6.472, 17.845], [1.618, 2.56, 19.729], [2.695, 2.205, 17.687], [4.196, 2.547, 22.129], [1.47, 9.545, 21.926], [9.119, 4.295, 23.936], [5.305, 0.794, 22.41], [5.586, 6.122, 18.214], [9.774, 7.88, 18.441], [1.427, 4.297, 23.89], [8.833, 10.438, 13.959], [9.444, 6.047, 22.126], [4.765, 6.632, 12.81], [9.483, 3.849, 10.977], [2.426, 2.089, 14.465], [4.111, 4.291, 17.739], [7.741, 5.044, 11.221], [10.402, 3.004, 15.138], [10.468, 7.626, 16.369], [6.85, 6.46, 16.336], [8.867, 9.532, 17.071], [8.639, 2.951, 15.569], [5.433, 2.411, 18.174], [1.527, 2.312, 16.12], [8.459, 1.691, 16.826], [6.946, 4.949, 13.446], [5.196, 5.034, 13.77], [0.386, 8.823, 13.991], [10.373, 9.973, 11.934], [9.358, 8.982, 15.31], [8.445, 4.519, 16.598], [4.114, 0.276, 16.275], [1.934, 7.897, 12.266], [4.721, 8.087, 16.361]]}, "structure_after_r2SCAN": {"cell_angstrom": [10.5, 10.5, 29.0], "elements": "O O Si O O Si O Si Si O O O Si O O O O O O O O O O Si O O O O O Si Si O Si Si O O O O Si O O O O Si Si O Si Si Si O O Si Si O Si O O O Si O O O Si O Si O O Si O O O Si O O Hf O O O Hf O Hf O O O O O O Hf O O Hf O O O O O Hf O Hf O Hf O Hf O Hf Hf O Hf Hf Hf O Hf O O Hf O O Hf O Hf O Hf O O O O O O O O Hf Hf O Hf O O O O Hf O Hf O O O O O O Ca Ca O O Ca O Ta O Ta O O Ta O Ca Ta O O O O", "tags": "1011100100000111101111000110011001011110001000101000001011010010000110101212212112111221121111211222112222122221212121221122122111121112222112121111111111111111111111", "positions_angstrom": [[6.567, 7.3, 10.994], [4.267, 9.809, 8.666], [3.139, 2.37, 12.999], [4.312, 3.464, 13.284], [4.778, 9.132, 11.805], [1.011, 0.326, 6.619], [6.202, 9.382, 6.746], [5.073, 10.423, 12.74], [4.406, 6.244, 7.088], [1.91, 1.123, 5.517], [3.037, 5.492, 7.478], [6.726, 3.792, 5.058], [10.164, 8.204, 6.506], [1.185, 6.826, 9.884], [1.323, 4.576, 16.167], [4.757, 5.351, 15.539], [8.817, 1.445, 11.586], [7.624, 4.59, 7.476], [2.102, 9.331, 10.187], [5.304, 9.93, 14.25], [8.539, 9.214, 11.1], [2.291, 2.915, 11.736], [8.337, 10.475, 7.736], [10.288, 6.881, 9.048], [7.386, 8.302, 8.785], [1.896, 3.783, 9.233], [6.412, 0.601, 12.182], [5.408, 3.419, 7.34], [9.9, 5.67, 8.042], [2.246, 7.771, 10.657], [5.022, 7.583, 11.469], [10.489, 1.35, 7.324], [3.357, 1.663, 6.044], [1.883, 2.501, 10.224], [8.288, 2.269, 6.404], [0.416, 1.766, 10.298], [2.901, 1.309, 9.792], [2.78, 9.384, 14.298], [7.887, 8.06, 10.285], [9.252, 4.658, 5.554], [2.946, 2.609, 7.325], [0.332, 9.541, 5.893], [3.766, 7.217, 10.484], [2.288, 4.052, 7.654], [7.985, 3.82, 6.086], [8.599, 2.178, 9.04], [9.402, 2.466, 10.431], [4.647, 9.438, 7.125], [2.822, 10.346, 9.145], [0.233, 6.815, 5.871], [1.908, 10.267, 7.843], [6.268, 4.406, 8.329], [8.918, 1.454, 7.643], [4.84, 5.424, 5.722], [1.684, 8.34, 13.762], [10.433, 8.205, 8.12], [-0.004, 6.335, 18.076], [6.478, 4.061, 9.856], [7.622, 9.087, 7.4], [9.033, 6.862, 10.125], [4.16, 0.255, 6.272], [5.475, 5.844, 8.296], [7.79, 1.134, 12.81], [4.175, 7.852, 6.878], [10.364, 5.351, 6.51], [8.543, 8.26, 6.347], [1.026, 4.237, 6.652], [4.06, 9.695, 15.3], [1.83, 6.954, 14.533], [4.233, 2.712, 5.128], [3.819, 0.956, 12.636], [5.255, 3.833, 5.743], [-0.216, 4.686, 20.035], [6.235, 1.18, 23.638], [6.164, 2.885, 19.527], [6.238, 4.679, 23.648], [0.984, 1.178, 23.639], [7.526, 1.352, 19.047], [2.28, 9.92, 23.27], [0.008, 9.948, 18.202], [6.349, 6.266, 19.574], [9.005, 2.928, 21.879], [5.211, 9.979, 18.116], [7.469, 2.483, 13.617], [5.076, 1.206, 20.079], [8.677, 8.18, 23.691], [6.283, 6.426, 21.686], [1.15, 6.498, 16.295], [5.127, 4.681, 20.05], [6.28, 9.93, 21.681], [1.41, 6.404, 19.63], [-0.185, 1.266, 19.931], [2.566, 8.081, 19.873], [5.347, 8.151, 19.989], [6.284, 2.936, 21.684], [0.101, 1.13, 16.193], [9.105, 4.829, 18.266], [1.032, 6.424, 21.686], [2.282, 2.924, 23.272], [6.236, 8.181, 23.64], [6.452, 10.114, 19.62], [7.523, 4.408, 19.334], [7.531, 9.926, 23.265], [3.752, 9.922, 21.879], [-0.382, 1.178, 22.165], [7.532, 2.926, 23.269], [8.032, 9.087, 19.348], [7.532, 6.426, 23.271], [2.281, 6.421, 23.274], [-0.383, 8.177, 22.165], [3.425, 8.174, 23.696], [3.793, 1.077, 18.002], [3.43, 4.672, 23.698], [7.847, 7.977, 14.694], [4.866, 8.174, 22.168], [-0.028, 8.079, 19.985], [3.754, 6.424, 21.886], [9.261, 1.067, 17.889], [0.984, 8.173, 23.641], [-0.379, 4.677, 22.169], [2.288, 4.601, 19.423], [1.402, 9.93, 19.607], [8.676, 1.174, 23.69], [9.003, 9.928, 21.873], [7.934, 6.695, 18.297], [3.424, 1.168, 23.692], [1.034, 2.934, 21.685], [2.671, 9.797, 18.05], [-0.34, 3.044, 17.945], [2.403, 1.267, 19.645], [3.996, 8.241, 18.264], [4.871, 4.676, 22.173], [2.514, 6.775, 17.677], [1.15, 2.9, 19.495], [2.26, 2.518, 17.427], [3.757, 2.926, 21.885], [1.03, 9.925, 21.682], [8.68, 4.675, 23.692], [4.866, 1.174, 22.166], [5.196, 6.488, 18.008], [9.378, 8.249, 18.226], [0.987, 4.676, 23.647], [8.617, 10.598, 13.742], [9.004, 6.427, 21.882], [4.837, 6.593, 12.758], [9.477, 3.94, 10.93], [2.168, 2.303, 14.303], [3.727, 4.643, 17.628], [7.722, 5.062, 11.292], [10.012, 3.322, 14.784], [10.164, 7.947, 16.191], [6.586, 6.801, 16.196], [8.463, 9.853, 16.754], [8.233, 3.416, 15.148], [5.002, 2.771, 17.942], [1.111, 2.631, 15.852], [8.054, 2.162, 16.435], [6.971, 4.918, 13.888], [5.138, 5.055, 13.819], [0.217, 9.056, 13.822], [10.314, 10.149, 11.79], [9.075, 9.204, 15.068], [8.234, 4.928, 16.349], [3.818, 0.599, 16.048], [1.812, 7.953, 12.19], [4.394, 8.392, 16.198]]}, "run_times": ["melt and quench of 2 cells with the learned potential PET-MAD, 64 runs (166 atoms): 2,098 to 5,606 s each on 4 vCPUs (AMD EPYC, Intel Xeon).", "r²SCAN relaxation, 128 runs (166 atoms): 123 to 838 s each on 16 vCPUs (AMD EPYC, Intel Xeon).", "HSE06 single point, 4 runs (166 atoms): 647 to 908 s each on 16 vCPUs (AMD EPYC, Intel Xeon)."]}